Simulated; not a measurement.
{"formula": "Ag6RhF12", "space_group": "R-3", "property": "band gap", "method": {"name": "HSE06, without phonons or spin–orbit coupling", "program": "dft", "known_error": "We have no test on such magnets, and in our tests on 44 magnetic insulators of 3d metals HSE06 missed the measured gap by 0.7 eV on average."}, "notes": ["The least direct gap is taken within one spin.", "In our tests on eight semiconductors of Ru or Ir, HSE06's gaps were 0.3 eV wider than measured on average, and r²SCAN's were the nearer in six.", "HSE06's band edges were sought on its k-mesh, at points where the ground state's bands lie at or near their edges, and where its own levels pointed to a narrower gap. So a place that symmetry doesn't fix is usually taken from those bands, and is only rough.", "An atomic sphere holds only a third to three quarters of a 4d or 5d ion's spin.", "Coordinates of k are in the reciprocal axes of the conventional cell.", "The remaining notes are on the crystal's structure and ground state.", "Without a U, r²SCAN can turn an insulating oxide or halide with moments into a metal.", "r²SCAN can give a metal moments that are too large, or that the real one lacks, and can choose the wrong order."], "caution": "The crystal's structure or ground state is in some doubt; see the notes after the results.", "structure": {"cell": {"a": 9.972, "c": 9.629}, "sites": [["Ag", "18f", 0.0417, 0.253, 0.6531], ["Rh", "3a", 0, 0, 0], ["F", "18f", 0.0196, 0.2263, 0.3952], ["F", "18f", 0.048, 0.1842, 0.8917]], "relaxed_in": "r²SCAN", "starting_structure": "a calculated one from the Alexandria database"}, "values": {"band_gap_eV": 0.17, "gap_type": "indirect, but nearly direct", "valence_top_at": "near k = (0, 0.5, 0.25)", "conduction_bottom_at": "zone-boundary point k = (0.5, 0, 0.5)", "least_direct_gap_eV": 0.19, "least_direct_gap_at": "zone-boundary point k = (0.5, 0, 0.5)", "sizes_of_the_largest_moments_within_atomic_spheres_μB": {"Ag": 0.3, "F": 0.12, "Rh": 0.12}}, "ground_state": {"method": "r²SCAN", "program": "dft", "energy_above_hull_meV_per_atom": 0, "band_gap_eV": 0.0, "magnetic_order": "ferromagnetic", "kind_of_order_is_decided_in_this_method": false}, "notes_on_the_results": {"notes": ["Both edges belong to the minority spin.", "The remaining notes are on the crystal's structure and ground state.", "The magnetic order is undecided, since the lowest states are too close to rank with confidence.", "The Rh ions lie on a symmetry axis and, by a rough count from the net moment, may have their d level partly filled, and no run started from a Jahn–Teller distortion that alternates from ion to ion. So r²SCAN could have missed a gap that needs such a distortion, or an order of the orbitals or charges."]}, "run_times": {"this_property": ["HSE06 single point with band energies, 3 runs (19 atoms, 4×4×4 k-mesh, spin-polarised): from 2.0 min (bands at 4 k-points) to 3.5 min (bands at 9 k-points) on 16 vCPUs, summing to 7.8 min.", "PBEsol+U single point, 2 runs (19 atoms, 3×3×3 k-mesh, spin-polarised): 11 to 12 s each on 4 vCPUs (AMD EPYC).", "PBEsol+U search for the lowest filling of the orbitals (19 atoms, 3×3×3 k-mesh, spin-polarised, light settings): 3.0 min on 4 vCPUs (AMD EPYC).", "HSE06 single point with band energies (19 atoms, 4×4×4 k-mesh, bands at 4 k-points, spin-polarised): 4.3 min on 32 vCPUs (AMD EPYC).", "Together these used 4.6 vCPU-hours."]}}